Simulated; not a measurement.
{"formula": "C17H13NO4Ti", "space_group": "P2_1", "property": "band gap", "method": {"name": "HSE06, without phonons or spin–orbit coupling, but for the values that name the coupling", "program": "dft", "known_error": ""}, "notes": ["Coordinates of k are in the reciprocal axes of the conventional cell."], "structure": {"cell": {"a": 7.898, "b": 7.633, "c": 11.34, "beta": 97.13}, "sites": [["N", "2a", 0.208, 0.0015, 0.2457], ["H", "2a", 0.0166, 0.7675, 0.9488], ["H", "2a", 0.0354, 0.7008, 0.5735], ["H", "2a", 0.061, 0.6481, 0.1631], ["H", "2a", 0.1406, 0.8531, 0.7634], ["H", "2a", 0.1873, 0.5708, 0.3872], ["H", "2a", 0.2196, 0.1555, 0.7121], ["H", "2a", 0.3112, 0.5987, 0.0264], ["H", "2a", 0.3161, 0.3202, 0.5247], ["H", "2a", 0.3072, 0.3538, 0.9043], ["H", "2a", 0.443, 0.6546, 0.8318], ["H", "2a", 0.4115, -0.0084, 0.8382], ["H", "2a", 0.4455, 0.6338, 0.5966], ["H", "2a", 0.4838, 0.9766, 0.611], ["Ti", "2a", 0.4159, 0.8121, 0.2535], ["C", "2a", 0.0143, 0.1684, 0.3447], ["C", "2a", 0.0239, 0.2057, 0.1358], ["C", "2a", 0.0443, 0.752, 0.7613], ["C", "2a", 0.1501, 0.0789, 0.1431], ["C", "2a", 0.1415, 0.0437, 0.3444], ["C", "2a", 0.1897, 0.6056, 0.1933], ["C", "2a", 0.2227, 0.9467, 0.4507], ["C", "2a", 0.237, 0.0142, 0.042], ["C", "2a", 0.2556, 0.5611, 0.3107], ["C", "2a", 0.2766, 0.2838, 0.7135], ["C", "2a", 0.32, 0.5739, 0.1204], ["C", "2a", 0.326, 0.3715, 0.614], ["C", "2a", 0.3216, 0.3901, 0.8142], ["C", "2a", 0.3933, 0.5473, 0.7757], ["C", "2a", 0.3964, 0.5359, 0.6524], ["C", "2a", 0.4283, 0.5132, 0.3123], ["C", "2a", 0.4674, 0.5192, 0.1929], ["O", "2a", 0.1749, 0.9654, 0.5492], ["O", "2a", 0.1945, 0.0658, 0.9396], ["O", "2a", 0.3548, 0.9022, 0.0743], ["O", "2a", 0.3456, 0.847, 0.427]], "relaxed_in": "r²SCAN+rVV10", "starting_structure": "a measured one from the Crystallography Open Database"}, "values": {"band_gap_eV": 3.61, "gap_type": "direct", "valence_top_at": "zone-boundary point k = (0.5, 0.5, 0)", "conduction_bottom_at": "zone-boundary point k = (0.5, 0.5, 0)", "least_direct_gap_eV": 3.61, "band_gap_with_spin_orbit_eV": 3.61}, "ground_state": {"method": "r²SCAN+rVV10", "program": "dft", "energy_above_hull_meV_per_atom": 254, "band_gap_eV": 2.83, "magnetic_order": "none"}, "notes_on_the_results": {"notes": ["Spin–orbit coupling doesn't change the gap in r²SCAN on this structure, and so is taken not to change HSE06's."]}, "run_times": {"this_property": ["HSE06 single point with band energies (72 atoms, 18 k-points, bands at 6 k-points): 83 s on 32 vCPUs (Intel Xeon).", "r²SCAN single point, 2 runs (72 atoms): 11 s (18 k-points) and 25 s (60 k-points) on 16 vCPUs (AMD EPYC).", "r²SCAN single point with band energies, 3 runs (72 atoms, 18 k-points): from 27 s (bands at 8 k-points) to 61 s (bands at 69 k-points) on 16 vCPUs (Intel Xeon), summing to 2.1 min.", "r²SCAN+SOC single point with band energies (72 atoms, 18 k-points, with a search for the band edges over many further k-points): 3.0 min on 16 vCPUs (AMD EPYC).", "Together these used 2.3 vCPU-hours.", "Of these, the runs added for a study of the band edges with spin–orbit coupling (methods run: r²SCAN, r²SCAN+SOC) used 91 vCPU-minutes.", "A calculation may also rest on runs that weren't added for it."]}}